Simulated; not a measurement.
{"formula": "La2Rh3Pt", "space_group": "R-3m", "property": "orbital make-up of the electronic states", "method": {"name": "r²SCAN, with Löwdin's projections of the states", "program": "our DFT code", "known_error": "In our tests on 61 crystals, our DFT code and VASP agreed within 0.05 eV on a centre and 1 point on a share nine times in ten, but another choice of orbitals often changes a share by 10 to 60% of itself, and typically moves a centre by 0.1 eV, or by 0.3 for an early metal's d and 0.7 for a metal's p."}, "notes": ["Our DFT code projects the states on free atoms' orbitals, made orthogonal by Löwdin's method, and our own script averages over energy, so counts and shares are approximate.", "A shell's centre is the mean energy of the middle 80% of its filled states, over all its element's atoms, and its marks are the means around their 10% and 90% points. Its count includes its share of the bonds, so a formally empty shell has one too.", "Energies are from the Fermi level, and states are counted down to −12 eV, or −17 for La 5d. A shell may have gaps between its marks, so its centre is a mean and needn't be a level. Weight in a distant band can pull a mark far out, and the centre too.", "Densities of states are of both spins, and are converged to about 5%, except beside narrow peaks and in dips. Those at the Fermi level are averaged over about 0.1 eV, so beside a steep edge they take in its tail.", "The rest of the states lies in shells that aren't named, such as most elements' outer s, or in no orbital, as between the atoms. Most metals' empty p shells aren't projected on, so their neighbours' counts and shares take in part of that weight.", "The d shell of La is wide enough to take in part of the neighbours' states, so its weight in the filled states and at the Fermi level can be too high.", "The f shell of La is empty in the free atom, so its count is mixed in from other states, and its weight in the filled states and at the Fermi level depends much on the projection.", "These states are calculated without spin–orbit coupling, which would split Pt 5d."], "structure": {"cell": {"a": 5.46, "c": 13.219}, "sites": [["La", "6c", 0, 0, 0.3755], ["Rh", "9d", 0.5, 0, 0.5], ["Pt", "3a", 0, 0, 0]], "relaxed_in": "r²SCAN", "starting_structure": "a calculated one from the Alexandria database"}, "values": {"filled_shells": {"La 5d": {"electrons_per_atom": 2.2, "centre_eV": -2.92, "lower_mark_eV": -5.0, "upper_mark_eV": -0.9}, "La 4f": {"electrons_per_atom": 0.2, "centre_eV": -2.07, "lower_mark_eV": -4.2, "upper_mark_eV": -0.6}, "Rh 4d": {"electrons_per_atom": 8.3, "centre_eV": -2.39, "lower_mark_eV": -4.4, "upper_mark_eV": -0.9}, "Pt 5d": {"electrons_per_atom": 8.8, "centre_eV": -3.7, "lower_mark_eV": -5.0, "upper_mark_eV": -1.4}}, "states_at_the_fermi_level_per_eV_per_atom": 0.57, "mean_states_per_eV_per_atom_in_ranges_from_the_fermi_level": {"−1.5 to 0 eV": 1.12, "−0.3 to 0 eV": 0.45, "0 to 0.3 eV": 0.65, "0 to 1.5 eV": 0.72}, "shares_at_the_fermi_level_percent": {"Rh 4d": 49, "La 5d": 24, "Pt 5d": 10, "La 4f": 4, "the rest": 13}, "states_at_the_fermi_level_per_eV_per_atom_of_its_element": {"La 5d": 0.41, "La 4f": 0.062, "Rh 4d": 0.56, "Pt 5d": 0.35}}, "ground_state": {"method": "r²SCAN", "program": "our DFT code", "energy_above_hull_meV_per_atom": 0, "magnetic_order": "none"}, "notes_on_the_results": {"notes": ["Within 1.5 eV of the Fermi level the density of states, per eV and atom and averaged over about 0.1 eV, is highest (2.17) at −1.25 eV. Within 1.5 eV of the Fermi level it is lowest (0.35) at +0.90 eV."]}, "run_times": {"this_property": ["Our DFT code, r²SCAN single point with density of states (6 atoms, 8×8×8 k-mesh, 15×15×15 k-mesh for the density of states): 15 s on 16 vCPUs (AMD EPYC)."]}}